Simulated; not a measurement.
{"formula": "Ca2GeO4", "space_group": "I4/mmm", "property": "point defect", "of": {"defect": "interstitial Ge"}, "method": {"name": "HSE06 supercell at one k-point, with the atoms held where r²SCAN left them after a search in PBEsol, and corrected for its size", "program": "VASP 6.6.1, with our DFT code for the band gap and the permittivities, and pydefect 0.10.1 for the correction"}, "notes": ["Charges from +4 to −2 were calculated, in a supercell of 63 atoms whose images lie 9.8 Å apart. There, at one mean-value k-point, away from Γ, VASP relaxed 26 defect structures with PBEsol, and then, with r²SCAN, the best at each charge that the defect held. A relaxation stops, often at its first step in the second functional, once it is predicted to gain under 4 meV more in the first or 8 meV in the second, and that gain is counted. One that runs out of steps may have up to 50 meV left. The size correction (after Kumagai and Oba) uses a static permittivity of 12 to 25 by axis.", "Each charge's spin was chosen at a k-point that splits degenerate levels, and in PBEsol unless another came close there, so a higher one may be the true one. Only its likeliest places were calculated, so a lower one may have been missed. Only the nearest neighbours are listed, so longer bonds may be left out.", "The remaining notes are on the crystal's structure and ground state.", "A real form can lie above another if it is made at high pressure or temperature. DFT can also misrank two forms, as r²SCAN puts rutile above anatase, and hcp Co above bcc.", "The gap in r²SCAN is typically 20 to 30% too narrow, by our tests."], "caution": "Some of these results are doubtful; see the notes after them.", "structure": {"cell": {"a": 3.73, "c": 11.706}, "sites": [["Ca", "4e", 0, 0, 0.3543], ["Ge", "2a", 0, 0, 0], ["O", "4c", 0, 0.5, 0], ["O", "4e", 0, 0, 0.1614]], "relaxed_in": "r²SCAN", "starting_structure": "a calculated one from the Materials Project"}, "values": {"host_band_gap_eV": 5.08, "stable_charges": [4, 2, 0, -1, -2], "transition_levels": [{"charges": "+4/+2", "above_valence_band_eV": 2.5, "below_conduction_band_eV": 2.59}, {"charges": "+2/0", "above_valence_band_eV": 3.28, "below_conduction_band_eV": 1.8}, {"charges": "0/-1", "above_valence_band_eV": 3.68, "below_conduction_band_eV": 1.41}, {"charges": "-1/-2", "above_valence_band_eV": 4.03, "below_conduction_band_eV": 1.05}]}, "ground_state": {"method": "r²SCAN", "program": "our DFT code", "energy_above_hull_meV_per_atom": 99, "magnetic_order": "none"}, "notes_on_the_results": {"notes": ["VASP then ran HSE06 on seven of the defect's structures and on the perfect cell, with the atoms held. Those are the states that were stable in r²SCAN or might become so, and the hybrid hasn't tested any other charge. The valence-band top is the perfect cell's highest level, moved by r²SCAN's step from its k-point to the true top, and the gap of 5.1 eV is HSE06's by our DFT code.", "As the Fermi level rises through the gap, the defect's charge goes from +4 to +2, then 0, then −1, then −2. (+4/+2) lies 2.50 eV above the valence-band top and 2.59 eV below the conduction-band bottom. It takes more than one electron at once (negative U), and there the charge +3 lies 0.65 eV higher. (+2/0) lies 3.28 eV above the valence-band top and 1.80 eV below the conduction-band bottom. It takes more than one electron at once (negative U), and there the charge +1 lies 1.03 eV higher. (0/−1) lies 3.68 eV above the valence-band top and 1.41 eV below the conduction-band bottom. (−1/−2) lies 4.03 eV above the valence-band top and 1.05 eV below the conduction-band bottom.", "Counting from the valence-band top, the study from r²SCAN's energies, in the same gap, has (+4/+2) at 2.39 eV; (+2/0) at 3.29 eV; (0/−1) at 3.57 eV; (−1/−2) at 4.05 eV.", "At a charge of +2, it has 4 O at 1.95 to 2.26 Å, and one Ca atom has moved 1.9 Å away from it. At a charge of 0, it has 2 O at 1.79 to 2.11 Å, and 2 O atoms have moved 1.1 to 1.4 Å away from it. At a charge of +4, it has 5 O at 1.79 to 1.92 Å. At a charge of −1, with one unpaired electron and 54% of the atoms' spin on one Ge, it has 1 O at 1.83 Å, and one O atom has moved 1.6 Å away from it. At a charge of −2, it has 1 O at 1.89 Å and 1 Ge at 2.25 Å, and one O atom has moved 1.8 Å away from it.", "At a charge of −2 at least one starting structure didn't settle, or rearranged the whole cell, and is left out.", "HSE06 often makes so wide a gap too narrow, by a few tenths of an eV or, in the widest, by over 2 eV, so levels may lie further from one edge or both than is given, and one just inside the true gap may be missed.", "The remaining notes are on the crystal's structure and ground state.", "The crystal lies 99 meV per atom above another structure of this formula, a measured one (COD 2104154) in space group Pnma."], "on_the_method": {"known_error": "This sort of defect wasn't checked systematically, but donors' levels deeper than 0.1 eV were 0.3 eV from measured ones on average, and anion vacancies' 0.5 eV."}}, "run_times": {"this_property": ["Our DFT code, r²SCAN single point (7 atoms, 100 k-points): 5 s on 4 vCPUs (AMD EPYC).", "Our DFT code, HSE06 single point with band energies (7 atoms, 75 k-points, bands at 3 k-points): 16 s on 16 vCPUs (AMD EPYC).", "Our DFT code, r²SCAN single point with band energies (7 atoms, 243 k-points, bands at 4 k-points): 4 s on 4 vCPUs (AMD EPYC).", "Our DFT code, r²SCAN DFPT Γ-point phonons, permittivity and Born charges with their ground state (7 atoms, 100 k-points, further k-points of its own for the field's response): 20 s on 4 vCPUs (AMD EPYC).", "pydefect, finite-size charge corrections, 34 runs: 2 to 3 s each on 4 vCPUs (AMD EPYC), summing to 85 s.", "Its runs, timed or not, include those on the perfect crystal, and the semilocal search for the defect's structures."]}}